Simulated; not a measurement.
{"formula": "Ba3CeRu2O9", "space_group": "P6_3/mmc", "property": "magnetic ground state among collinear orders", "method": {"name": "r²SCAN", "program": "dft", "known_error": "On insulators without a U in our tests, it told rightly whether a magnet has a net moment or is an antiferromagnet in 124 of 135, missed measured ordered moments by 0.4 μB on average, and gave an order to 9 of 22 that really have none."}, "notes": ["The moments are spins alone, and a site's is that within a sphere whose radius is about 0.4 of its atom's shortest bond. That holds only a third to three quarters of a 4d or 5d ion's spin.", "A label such as O1 counts that element's sites, in the structure's order."], "caution": "Some of these results are doubtful; see the notes after them.", "values": {"magnetic_order": "antiferromagnetic", "kind_of_order_is_decided_in_this_method": true, "net_moment_μB_per_formula_unit": 0.0, "site_moments_μB": {"Ru": [0.78, -0.78], "O1": [0.1, -0.1, 0.05, -0.05], "O2": [0.08, -0.08, 0.04, -0.04]}, "list_of_orders_from_another_structure_or_filling": [{"order": "the ground state's order (spins opposed in all of the Ru–Ru pairs at 2.46 Å, none at 5.90 Å and none at 5.94 Å)", "energy_meV_per_magnetic_atom": -3.5}, {"order": "spins opposed in none of the Ru–Ru pairs at 2.46 Å, 2/3 at 5.90 Å and 1/3 at 5.94 Å (0.5 μB on Ru)", "energy_meV_per_magnetic_atom": -3.0}, {"order": "spins opposed in all of the Ru–Ru pairs at 2.46 Å, 2/3 at 5.90 Å and 1/3 at 5.94 Å", "energy_meV_per_magnetic_atom": -1.9}, {"order": "spins opposed in all of the Ru–Ru pairs at 2.46 Å, 2/3 at 5.90 Å and 2/3 at 5.94 Å", "energy_meV_per_magnetic_atom": -1.0}, {"order": "parallel spins (0.5 μB on Ru)", "energy_meV_per_magnetic_atom": 0}]}, "structure": {"cell": {"a": 5.907, "c": 14.654}, "sites": [["Ba", "2b", 0, 0, 0.25], ["Ba", "4f", "1/3", "2/3", 0.1002], ["Ce", "2a", 0, 0, 0], ["Ru", "4f", "1/3", "2/3", 0.6658], ["O", "6h", 0.5096, 0.0192, 0.25], ["O", "12k", 0.1756, 0.3512, 0.5886]], "relaxed_in": "r²SCAN", "starting_structure": "a measured one from the Crystallography Open Database"}, "measured": ["Measurements find no magnetic order, at a low temperature, by magnetic susceptibility and neutron diffraction, on a polycrystal (with the Ru dimers in a nonmagnetic singlet state; Chen et al., Journal of the American Chemical Society, 2019)."], "ground_state": {"method": "r²SCAN", "program": "dft", "energy_above_hull_meV_per_atom": 0}, "notes_on_the_results": {"notes": ["By their coarse meshes of k-points, the list's energies can be several meV off.", "The runs in the list of orders had another structure, spin state or filling of the orbitals than the ground state, so their energies don't measure the coupling of its spins.", "Spins are opposed in all of the Ru–Ru pairs at 2.47 Å. The spins form (001) layers 2.5 to 4.9 Å apart, two up and two down.", "This is the lowest state found from 14 collinear starts. The list's distances and energies, per Ru, are from rougher runs with fewer k-points, on the structure to which parallel spins first relaxed. With the two compared states relaxed and with the full k-points, this state lies 26 meV per Ru below parallel spins. The list leaves out further states, from −0.2 up.", "Parallel spins gain 20 meV per Ru on leaving the crystal's symmetry, under which the electrons share a degenerate level's orbitals equally. That comes from filling some of those orbitals rather than others, together with the distortion, and mostly from the filling if the atoms hardly move. The comparison of the orders allows for it.", "A distortion to a lower symmetry shifts atoms by up to 0.05 Å, which is averaged out in the structure that is given. Before that averaging, half of Ru has 6 O at 1.97 to 2.06 Å and half has 6 O at 1.94 to 2.04 Å.", "Without a U, the gap in r²SCAN of a compound with moments on an open d shell can be several times too narrow.", "The ground state leaves out spin–orbit coupling, which is strong on Ru, and can change or remove the moments, and with them the order and any gap."]}}